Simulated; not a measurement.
{"formula": "Ni15AlSn4", "space_group": "P4/mmm", "property": "electric field gradients and quadrupole couplings", "method": {"name": "r²SCAN", "program": "our DFT code", "known_error": "In our tests on 74 crystals, none a known magnet or with a U, 83 quadrupole couplings lay typically 10% from the measured ones, but small ones can be far off, and in four salts with nearly degenerate d orbitals Fe's Mössbauer splittings were mostly 1.6 to 3 times too large."}, "notes": ["The gradients are for atoms at rest. Vzz is the tensor's principal value of largest size. A coupling is the size of eQVzz/h, for the isotope's tabulated quadrupole moment Q (Stone, IAEA, INDC(NDS)-0833, 2021). A site's number counts its element's sites in the structure's order.", "Spin–orbit coupling is left out, which can move the gradients at and beside Sn. In our tests it moved some heavy elements' by next to nothing, and Bi's in Bi₂Se₃ by over half.", "The gradients are those of the magnetic state, whose order, uneven filling of the orbitals or slight distortion can give a site a gradient or an asymmetry that the structure's symmetry forbids. Where it makes a site's atoms differ, the largest is given. An NQR line leaves out the hyperfine field of that order, which would split it."], "caution": "Some of these results are doubtful; see the notes after them.", "values": {"sites": {"Ni1": {"Vzz_1e21_V_per_m2": -0.66, "asymmetry": 0.0, "isotope": "61Ni", "quadrupole_coupling_size_MHz": 2.59, "highest_NQR_line_MHz": 1.3}, "Ni2": {"Vzz_1e21_V_per_m2": -3.99, "asymmetry": 0.09, "isotope": "61Ni", "quadrupole_coupling_size_MHz": 15.6, "highest_NQR_line_MHz": 7.81}, "Ni3": {"Vzz_1e21_V_per_m2": -3.76, "asymmetry": 0.0, "isotope": "61Ni", "quadrupole_coupling_size_MHz": 14.7, "highest_NQR_line_MHz": 7.37}, "Ni4": {"Vzz_1e21_V_per_m2": -4.06, "asymmetry": 0.0, "isotope": "61Ni", "quadrupole_coupling_size_MHz": 15.9, "highest_NQR_line_MHz": 7.95}, "Ni5": {"Vzz_1e21_V_per_m2": -2.43, "asymmetry": 0.06, "isotope": "61Ni", "quadrupole_coupling_size_MHz": 9.53, "highest_NQR_line_MHz": 4.77}, "Ni6": {"Vzz_1e21_V_per_m2": -4.05, "asymmetry": 0.04, "isotope": "61Ni", "quadrupole_coupling_size_MHz": 15.9, "highest_NQR_line_MHz": 7.93}, "Al": {"Vzz_1e21_V_per_m2": 0.02}, "Sn1": {"Vzz_1e21_V_per_m2": 1.64, "asymmetry": 0.0}, "Sn2": {"Vzz_1e21_V_per_m2": 0.12, "asymmetry": 0.0}}}, "structure": {"cell": {"a": 3.666, "c": 18.21}, "sites": [["Ni", "1a", 0, 0, 0], ["Ni", "2e", 0, 0.5, 0.5], ["Ni", "2g", 0, 0, 0.1949], ["Ni", "2g", 0, 0, 0.3981], ["Ni", "4i", 0, 0.5, 0.0915], ["Ni", "4i", 0, 0.5, 0.2962], ["Al", "1c", 0.5, 0.5, 0], ["Sn", "2h", 0.5, 0.5, 0.194], ["Sn", "2h", 0.5, 0.5, 0.3981]], "relaxed_in": "r²SCAN", "starting_structure": "a calculated one from the Alexandria database"}, "ground_state": {"method": "r²SCAN", "program": "our DFT code", "energy_above_hull_meV_per_atom": 10, "magnetic_order": "ferromagnetic", "kind_of_order_is_decided_in_this_method": false}, "notes_on_the_results": {"notes": ["By Löwdin's projections, Al's p orbital along the axis of Vzz holds 0.83 electrons, and the two across it 0.86 each on average. These counts move charge from anions to cations, so they compare only between sites with like neighbours, and to about 0.03 electron. In our tests an imbalance of under 0.2 electron followed the gradient poorly.", "The gradient at Ni1, Ni2, Ni3, Ni4, Ni5 and Ni6 is less sure than the known error says. In our repeats of gradients over 0.3 × 10²¹ V/m² that passed our other checks, our DFT code's and VASP's sizes differed by over a quarter at 17 of 48 sites of Ni and 12 of 44 of Ir, against 4% of all others.", "At Ni1, Ni2, Ni3, Ni4, Ni5, Ni6, Sn1 and Sn2, a coarser mesh of k-points may change the gradient by up to a quarter, or by 0.04 × 10²¹ V/m² where it is small.", "At Al the asymmetry comes out as 0.00, with Vzz along c, and 27Al's coupling and highest NQR line as 0.063 and 0.019 MHz. Only Vzz is given as a value, and it shows only that the gradient is near zero, since in a metal so small a one may be mostly the k-mesh's noise.", "The remaining notes are on the crystal's structure and ground state.", "The magnetic order is undecided, since the lowest states are too close to rank with confidence. DFT often gives a metal weak moments that the real one lacks, so this one's may not be real."]}, "run_times": {"this_property": ["Our DFT code, r²SCAN single point with electric field gradients, 2 runs (20 atoms, spin-polarised): 58 s (392 k-points) and 5.0 min (864 k-points) on 16 vCPUs.", "Our DFT code, r²SCAN single point (20 atoms, 900 k-points, spin-polarised): 4.7 min on 16 vCPUs (Intel Xeon).", "Together these used 2.8 vCPU-hours."]}}